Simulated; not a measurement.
{"formula": "Zr3Zn2Ga4", "space_group": "C2/m", "property": "Bader charges", "method": {"name": "r²SCAN, with Bader's analysis of the density", "program": "our DFT code", "known_error": "In our tests on over 100 crystals, our DFT code's and VASP's mean charges of an element differed by 0.01 e in the median, and by about 0.3 e at most, in perchlorates, where our DFT code's match a calculation with all the electrons."}, "notes": ["A Bader charge is not an oxidation state: in a salt it's usually smaller, and in an alloy it also counts how the atoms share the space.", "Our own script averages the atoms' charges, and gives any maximum of the density on a bond between two like atoms of a non-metal or metalloid to those atoms.", "Electrons between the atoms, as in an electride, count as an atom's unless the density has a maximum there."], "values": {"mean_charges_e": {"Zr": 1.33, "Zn": -0.48, "Ga": -0.76}, "mean_basin_volumes_Å3": {"Zr": 15.6, "Zn": 16.1, "Ga": 18.9}}, "structure": {"cell": {"a": 9.889, "b": 4.244, "c": 8.051, "beta": 113.88}, "sites": [["Zr", "2a", 0, 0, 0], ["Zr", "4i", 0.3384, 0, 0.3294], ["Zn", "4i", 0.3803, 0, 0.7136], ["Ga", "4i", 0.0655, 0, 0.3956], ["Ga", "4i", 0.2851, 0, 0.9482]], "relaxed_in": "r²SCAN", "starting_structure": "a calculated one from the Alexandria database"}, "ground_state": {"method": "r²SCAN", "program": "our DFT code", "energy_above_hull_meV_per_atom": 23, "magnetic_order": "none"}, "run_times": {"this_property": ["Our DFT code, r²SCAN single point with Bader charges (9 atoms, 576 k-points): 15 s on 16 vCPUs (AMD EPYC)."]}}